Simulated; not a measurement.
{"formula": "SrCuO2", "space_group": "P4/mmm", "property": "shifts of the vibrations at Γ with pressure", "method": {"name": "harmonic modes at Γ, from force constants by displacements in r²SCAN, in cells with 2% less and more volume, with the shape and atoms relaxed, in the same magnetic order", "program": "The DFT code, with our own scripts for the modes and their slopes", "known_error": "In our only test on a metal, Sb, the slope was nearly twice the measured one, while in 14 insulators without moments, half of 62 measured slopes, all under 10 cm⁻¹ per GPa, were met within 0.4."}, "notes": ["A Grüneisen parameter is −d ln ν/d ln V, and a slope is that times the frequency over the bulk modulus, both at zero pressure and 0 K.", "In our tests, two codes' Grüneisen parameters differed by up to 0.15 for lines above 170 cm⁻¹, and mostly by up to 0.4 for those from 90 to 150, and none under 90 was compared. For a line near 90 cm⁻¹ that pressure softens fast, they were −5.9 and −4.4.", "The k-points can move a metal's low modes far: in our tests a denser mesh raised one by half in one metal, and made a large imaginary one real in another.", "The remaining notes are on the crystal's structure and ground state.", "Without a U, r²SCAN can turn an insulating oxide or halide with moments into a metal.", "r²SCAN can give a metal moments that are too large, or that the real one lacks, and can choose the wrong order."], "caution": "Some of these results are doubtful; see the notes after them.", "structure": {"cell": {"a": 3.909, "c": 3.445}, "sites": [["Sr", "1a", 0, 0, 0], ["Cu", "1d", 0.5, 0.5, 0.5], ["O", "2e", 0, 0.5, 0.5]], "relaxed_in": "r²SCAN", "starting_structure": "a calculated one from the Open Quantum Materials Database"}, "values": {"highest_mode_slope_cm-1_per_GPa": 7.3, "highest_mode_gruneisen_parameter": 1.68, "least_gruneisen_parameter_of_modes_from_50_cm-1": 1.39, "modes": [{"frequency_cm-1": 155, "symmetry": "A2u", "allowed_in": "infrared", "gruneisen_parameter": 1.8, "slope_cm-1_per_GPa": 2.4, "kinetic_energy_and_motion": "Cu 51%, Sr 48%"}, {"frequency_cm-1": 181, "symmetry": "Eu", "allowed_in": "infrared", "gruneisen_parameter": 1.39, "slope_cm-1_per_GPa": 2.1, "kinetic_energy_and_motion": "Sr 50%, Cu 41%"}, {"frequency_cm-1": 186, "symmetry": "B2u", "allowed_in": "neither Raman nor infrared", "gruneisen_parameter": 3.12, "slope_cm-1_per_GPa": 4.9, "kinetic_energy_and_motion": "O 100%"}, {"frequency_cm-1": 274, "symmetry": "A2u", "allowed_in": "infrared", "gruneisen_parameter": 1.44, "slope_cm-1_per_GPa": 3.3, "kinetic_energy_and_motion": "O 81%"}, {"frequency_cm-1": 337, "symmetry": "Eu", "allowed_in": "infrared", "gruneisen_parameter": 1.69, "slope_cm-1_per_GPa": 4.8, "kinetic_energy_and_motion": "O 86%"}, {"frequency_cm-1": 515, "symmetry": "Eu", "allowed_in": "infrared", "gruneisen_parameter": 1.68, "slope_cm-1_per_GPa": 7.3, "kinetic_energy_and_motion": "O 88%; stretches Cu–O"}], "bulk_modulus_GPa": 118, "percent_change_of_axes_for_1_percent_of_volume": {"a": 0.24, "c": 0.53}}, "ground_state": {"method": "r²SCAN", "program": "dft", "energy_above_hull_meV_per_atom": 9, "magnetic_order": "antiferromagnetic"}, "notes_on_the_results": {"notes": ["If it's really a metal, free electrons largely hide the infrared lines.", "A separate calculation of its harmonic spectrum, by frozen waves, found no imaginary mode at its own wavevectors.", "The remaining notes are on the crystal's structure and ground state.", "The crystal lies 9 meV per atom above another structure of this formula, one from the Materials Project in space group Cmcm."]}, "run_times": {"this_property": ["r²SCAN relaxation in a fixed cell, 5 runs (16 atoms, 512 k-points, spin-polarised): from 16 s (2 steps) to 20 s (1 step) on 16 vCPUs (AMD EPYC), summing to 87 s.", "r²SCAN finite-difference Γ-point phonons with their ground state, 3 runs (16 atoms, 512 k-points, spin-polarised): 19 to 22 min each on 16 vCPUs (AMD EPYC), summing to 63 min.", "Together these used 17 vCPU-hours."]}}